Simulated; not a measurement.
{"series": "the step X–H + H on an anion → bare X + H₂, in a cell of charge +1 (X is the site's own atom), at the dangling bonds in a stack of Al₂O₃ on In-terminated InAs(001)", "what_changes": "the site", "about": "These values are gathered from the members' own records, and the series may have further members that aren't given here. A pair of members is compared in the methods that have both. The methods disagree on it if two put it in opposite orders, each by more than any stated margin, and it's otherwise too close to tell if one is within that margin. Signs are counted likewise. A percentage is null where the mean size is within the margin. Agreement between methods doesn't show that they're right.", "quantities": [{"quantity": "the barrier from the start, in eV", "methods_and_checks": ["Plane-wave PAW DFT, with waves that fade out about a cutoff of 510 eV and end at 561, the one k-point (¼, ¼, ¼) and 0.01 eV of Gaussian smearing. A learned potential proposed each route, and r²SCAN and HSE06 each relaxed its ends and its elastic band, unless a member's note says otherwise. The other hybrids are single points on HSE06's path, and the other functionals on r²SCAN's. Each member has its own lowest route, so the partner atoms can differ, as well as what the series changes. A route has a start and an end. Each is this route's own local minimum, with the reactants or the products side by side, and their lowest form can lie well under it. A site alone was relaxed once from the clean stack's structure, with no search for lower forms. Against 10 measured activation energies of H₂'s reaction with dangling bonds and of the H's loss, with zero-point terms, HSE06 was 0.35 eV off on average (16% of their size). That missed our marks, but beat predicting no change between like cases. The others' mean misses were: HISS 0.36 eV (17%), r²SCAN 0.39 eV (18%). At the Si and Ge of a channel, its barriers counted from H₂ in the gas were on average 0.33 eV too low (21%), and its energies to free an H atom 0.48 eV too high (18%). Some of the measured barriers count from H₂ dissolved in the oxide, which could move that first error by 0.1 eV (6%) either way. Those are all in Si, SiGe, SiC or SiO₂, and no other material's, passivant's or step's energy was checked. For Al₂O₃ on In-terminated InAs(001), the HSE06 barrier for holes from InAs into amorphous Al₂O₃, as a mean over its interfaces, is 0.59 eV (22%) under the median of 2 laboratories' measurements. For Al₂O₃ on In-terminated InAs(001), the HSE06 barrier for electrons from the valence edge of InAs into amorphous Al₂O₃, as a mean over its interfaces, is 0.10 eV (3%) under the median of 2 laboratories' measurements. "], "members": [{"member": "a dangling bond on In, backed by two As and one O, at H112, 0.7 Å into the InAs from interface 2, the lower cation-terminated (001) face of InAs under Al₂O₃", "HSE06": 0.74, "HISS": 0.85, "r²SCAN": 0.59}, {"member": "a dangling bond on In, backed by two As and two O, at H100, 1.0 Å into the InAs from interface 1, the upper cation-terminated (001) face of InAs under Al₂O₃", "note": "In HSE06 and r²SCAN an atom over 5 Å away moves by over 0.4 Å between the ends, so the energies may include a change in the stack itself. In r²SCAN another route's start, with the reactants placed otherwise, lies 0.60 eV under this one's, so the barrier from there is that much higher. The two paths differ in whether In87–O99 changes, so some of the functionals' spread may come from that.", "HSE06": 0.03, "HISS": 0.02, "r²SCAN": 0.04}], "agreement": {"margin": 0.05, "all methods": {"on_each_member's_sign": {"agree": 1, "disagree": 0, "too_close_to_tell": 1}, "on_each_pair's_order": {"agree": 1, "disagree": 0}}, "HISS against HSE06": {"on_each_member's_sign": {"agree": 1, "disagree": 0, "too_close_to_tell": 1}, "on_each_pair's_order": {"agree": 1, "disagree": 0}, "mean_difference": 0.05, "mean_absolute_difference_as_percent_of_the_mean_size": 15.6, "mean_absolute_difference_in_changes_between_members_as_percent_of_their_mean_size": 16.9}, "r²SCAN against HSE06": {"on_each_member's_sign": {"agree": 1, "disagree": 0, "too_close_to_tell": 1}, "on_each_pair's_order": {"agree": 1, "disagree": 0}, "mean_difference": -0.07, "mean_absolute_difference_as_percent_of_the_mean_size": 20.8, "mean_absolute_difference_in_changes_between_members_as_percent_of_their_mean_size": 22.5}}}, {"quantity": "the reverse barrier, in eV", "methods_and_checks": ["Plane-wave PAW DFT, with waves that fade out about a cutoff of 510 eV and end at 561, the one k-point (¼, ¼, ¼) and 0.01 eV of Gaussian smearing. A learned potential proposed each route, and r²SCAN and HSE06 each relaxed its ends and its elastic band, unless a member's note says otherwise. The other hybrids are single points on HSE06's path, and the other functionals on r²SCAN's. Each member has its own lowest route, so the partner atoms can differ, as well as what the series changes. A route has a start and an end. Each is this route's own local minimum, with the reactants or the products side by side, and their lowest form can lie well under it. A site alone was relaxed once from the clean stack's structure, with no search for lower forms. Against 10 measured activation energies of H₂'s reaction with dangling bonds and of the H's loss, with zero-point terms, HSE06 was 0.35 eV off on average (16% of their size). That missed our marks, but beat predicting no change between like cases. The others' mean misses were: HISS 0.36 eV (17%), r²SCAN 0.39 eV (18%). At the Si and Ge of a channel, its barriers counted from H₂ in the gas were on average 0.33 eV too low (21%), and its energies to free an H atom 0.48 eV too high (18%). Some of the measured barriers count from H₂ dissolved in the oxide, which could move that first error by 0.1 eV (6%) either way. Those are all in Si, SiGe, SiC or SiO₂, and no other material's, passivant's or step's energy was checked. For Al₂O₃ on In-terminated InAs(001), the HSE06 barrier for holes from InAs into amorphous Al₂O₃, as a mean over its interfaces, is 0.59 eV (22%) under the median of 2 laboratories' measurements. For Al₂O₃ on In-terminated InAs(001), the HSE06 barrier for electrons from the valence edge of InAs into amorphous Al₂O₃, as a mean over its interfaces, is 0.10 eV (3%) under the median of 2 laboratories' measurements. "], "members": [{"member": "a dangling bond on In, backed by two As and one O, at H112, 0.7 Å into the InAs from interface 2, the lower cation-terminated (001) face of InAs under Al₂O₃", "HSE06": 0.09, "HISS": 0.11, "r²SCAN": 0.08}, {"member": "a dangling bond on In, backed by two As and two O, at H100, 1.0 Å into the InAs from interface 1, the upper cation-terminated (001) face of InAs under Al₂O₃", "note": "In HSE06 and r²SCAN an atom over 5 Å away moves by over 0.4 Å between the ends, so the energies may include a change in the stack itself. In r²SCAN another route's start, with the reactants placed otherwise, lies 0.60 eV under this one's, so the barrier from there is that much higher. The two paths differ in whether In87–O99 changes, so some of the functionals' spread may come from that.", "HSE06": 1.02, "HISS": 0.84, "r²SCAN": 1.25}], "agreement": {"margin": 0.05, "all methods": {"on_each_member's_sign": {"agree": 2, "disagree": 0}, "on_each_pair's_order": {"agree": 1, "disagree": 0}}, "HISS against HSE06": {"on_each_member's_sign": {"agree": 2, "disagree": 0}, "on_each_pair's_order": {"agree": 1, "disagree": 0}, "mean_difference": -0.08, "mean_absolute_difference_as_percent_of_the_mean_size": 18.0, "mean_absolute_difference_in_changes_between_members_as_percent_of_their_mean_size": 21.5}, "r²SCAN against HSE06": {"on_each_member's_sign": {"agree": 2, "disagree": 0}, "on_each_pair's_order": {"agree": 1, "disagree": 0}, "mean_difference": 0.11, "mean_absolute_difference_as_percent_of_the_mean_size": 21.6, "mean_absolute_difference_in_changes_between_members_as_percent_of_their_mean_size": 25.8}}}, {"quantity": "the reaction energy, in eV", "methods_and_checks": ["Plane-wave PAW DFT, with waves that fade out about a cutoff of 510 eV and end at 561, the one k-point (¼, ¼, ¼) and 0.01 eV of Gaussian smearing. A learned potential proposed each route, and r²SCAN and HSE06 each relaxed its ends and its elastic band, unless a member's note says otherwise. The other hybrids are single points on HSE06's path, and the other functionals on r²SCAN's. Each member has its own lowest route, so the partner atoms can differ, as well as what the series changes. A route has a start and an end. Each is this route's own local minimum, with the reactants or the products side by side, and their lowest form can lie well under it. A site alone was relaxed once from the clean stack's structure, with no search for lower forms. Against 10 measured activation energies of H₂'s reaction with dangling bonds and of the H's loss, with zero-point terms, HSE06 was 0.35 eV off on average (16% of their size). That missed our marks, but beat predicting no change between like cases. The others' mean misses were: HISS 0.36 eV (17%), r²SCAN 0.39 eV (18%). At the Si and Ge of a channel, its barriers counted from H₂ in the gas were on average 0.33 eV too low (21%), and its energies to free an H atom 0.48 eV too high (18%). Some of the measured barriers count from H₂ dissolved in the oxide, which could move that first error by 0.1 eV (6%) either way. Those are all in Si, SiGe, SiC or SiO₂, and no other material's, passivant's or step's energy was checked. For Al₂O₃ on In-terminated InAs(001), the HSE06 barrier for holes from InAs into amorphous Al₂O₃, as a mean over its interfaces, is 0.59 eV (22%) under the median of 2 laboratories' measurements. For Al₂O₃ on In-terminated InAs(001), the HSE06 barrier for electrons from the valence edge of InAs into amorphous Al₂O₃, as a mean over its interfaces, is 0.10 eV (3%) under the median of 2 laboratories' measurements. "], "members": [{"member": "a dangling bond on In, backed by two As and one O, at H112, 0.7 Å into the InAs from interface 2, the lower cation-terminated (001) face of InAs under Al₂O₃", "HSE06": 0.65, "HISS": 0.74, "r²SCAN": 0.51}, {"member": "a dangling bond on In, backed by two As and two O, at H100, 1.0 Å into the InAs from interface 1, the upper cation-terminated (001) face of InAs under Al₂O₃", "note": "In HSE06 and r²SCAN an atom over 5 Å away moves by over 0.4 Å between the ends, so the energies may include a change in the stack itself. In r²SCAN another route's start, with the reactants placed otherwise, lies 0.60 eV under this one's, so the barrier from there is that much higher. The two paths differ in whether In87–O99 changes, so some of the functionals' spread may come from that.", "HSE06": -0.99, "HISS": -0.82, "r²SCAN": -1.2}], "agreement": {"margin": 0.05, "all methods": {"on_each_member's_sign": {"agree": 2, "disagree": 0}, "on_each_pair's_order": {"agree": 1, "disagree": 0}}, "HISS against HSE06": {"on_each_member's_sign": {"agree": 2, "disagree": 0}, "on_each_pair's_order": {"agree": 1, "disagree": 0}, "mean_difference": 0.13, "mean_absolute_difference_as_percent_of_the_mean_size": 15.9, "mean_absolute_difference_in_changes_between_members_as_percent_of_their_mean_size": 4.9}, "r²SCAN against HSE06": {"on_each_member's_sign": {"agree": 2, "disagree": 0}, "on_each_pair's_order": {"agree": 1, "disagree": 0}, "mean_difference": -0.175, "mean_absolute_difference_as_percent_of_the_mean_size": 21.3, "mean_absolute_difference_in_changes_between_members_as_percent_of_their_mean_size": 4.3}}}]}